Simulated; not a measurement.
{"formula": "Sr9In3O2", "space_group": "P-3m1", "property": "magnetic moments under pressure", "method": {"name": "r²SCAN, from cells of slightly less and more volume with the shape and atoms relaxed, at 0 K", "program": "dft", "known_error": "In our tests of r²SCAN on three strongly magnetic metals, the net moment's fall with pressure was within 12% of the measured one in two of them, but three times too small in YFe₂, and in 29 crystals whose d ln m/d ln V was 1 or more, another meta-GGA found no magnetic order in half, and typically differed by a factor of two in the rest."}, "notes": ["The remaining notes are on the crystal's structure and ground state.", "r²SCAN can give a metal moments that are too large, or that the real one lacks, and can choose the wrong order."], "caution": "Some of these results are doubtful; see the notes after them.", "structure": {"cell": {"a": 7.467, "c": 9.16}, "sites": [["Sr", "3e", 0.5, 0, 0], ["Sr", "6i", 0.1735, 0.8265, 0.3228], ["In", "1a", 0, 0, 0], ["In", "2d", "1/3", "2/3", 0.6641], ["O", "2d", "1/3", "2/3", 0.1649]], "relaxed_in": "r²SCAN", "starting_structure": "a calculated one from the Alexandria database"}, "values": {"log_moment_slope_with_log_volume": 0.31, "hydrostatic_bulk_modulus_GPa": 32.3}, "ground_state": {"method": "r²SCAN", "program": "dft", "energy_above_hull_meV_per_atom": 29, "magnetic_order": "antiferromagnetic"}, "notes_on_the_results": {"notes": ["With 2% less and more volume (steps of 0.02 in ln V), and the shape and atoms relaxed, in the same magnetic order, the pressure changes by +0.67 and −0.62 GPa, which is a bulk modulus of 32.3 GPa. Each 1% of volume changes a by 0.33% and c by 0.33%.", "The integral of the spin density's size, which is 0.15 μB per atom, changes by −0.56% when squeezed and by +0.67% when stretched, so d ln m/d ln V is 0.31.", "Its elastic constants didn't settle whether the structure is mechanically stable, and these results are for it with its symmetry kept."]}, "run_times": {"this_property": ["r²SCAN relaxation in a fixed cell, 5 runs (28 atoms, 144 k-points, spin-polarised): from 58 s (2 steps) to 1.7 min (3 steps) on 16 vCPUs (AMD EPYC), summing to 7.0 min."]}}